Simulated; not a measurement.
{"formula": "TlYbS2", "space_group": "R-3m", "property": "lattice thermal conductivity", "of": {"temperature_K": 600}, "method": {"name": "the phonons' Boltzmann equation with three-phonon, four-phonon and isotope scattering but none by electrons or spins, and wave-like tunnelling between branches, on forces from r²SCAN", "program": "The DFT code, phono3py 4.13 and FourPhonon 1.3, with our own scripts for the force constants", "known_error": "In our tests near 300 K, some in PBEsol, crystals that were too anharmonic for this method or had imaginary modes came out at 0.3 to 4 times the measured value."}, "notes": ["The crystal is taken as perfectly ordered, and any mixing of its elements on one kind of site, as in a solid solution, would usually lower the conductivity, and greatly if their masses differ widely.", "The supercells' electrons are smeared by 0.2 eV, which weakens any anomaly that comes from the Fermi surface.", "Wavevectors q are in the reciprocal axes of the conventional cell.", "The vibrations are calculated without spin–orbit coupling, which can shift them with such heavy atoms.", "The remaining notes are on the crystal's structure and ground state.", "r²SCAN binds trivalent Yb too weakly, by about 0.6 eV for each Yb atom beyond its usual error, and divalent YbCl₂ by 0.4, in our tests against measurement. It also puts Yb's filled 4f levels too high, which narrows the gap of a compound of divalent Yb or closes it.", "Beside the open 4f shell of trivalent Ce, Eu or Yb, the gap in r²SCAN usually opens at the 4f levels, and was 4 to 8 times too narrow in our tests on five oxides.", "r²SCAN can choose the wrong magnetic order, or give one to a crystal that really has none."], "caution": "Some of these results are doubtful; see the notes after them.", "structure": {"cell": {"a": 4.004, "c": 21.864}, "sites": [["Tl", "3a", 0, 0, 0], ["Yb", "3b", 0, 0, 0.5], ["S", "6c", 0, 0, 0.2325]], "relaxed_in": "r²SCAN", "starting_structure": "a calculated one from the Materials Project"}, "values": {"conductivity_W_per_m_K": null}, "ground_state": {"method": "r²SCAN", "program": "dft", "energy_above_hull_meV_per_atom": 8, "magnetic_order": "antiferromagnetic"}, "notes_on_the_results": {"notes": ["The conductivity isn't settled, since in displacements as large as thermal motion's at 600 K the cubic forces are 31.3% of the harmonic ones, and we trust force constants of the lattice at rest only up to 30%. The fitted force constants give no imaginary phonon.", "Its phonons' widths are on average 9.4% of their frequencies, where we trust this perturbation theory only up to 8%. Without four-phonon scattering, whose calculated rates are unsure once they are so high, the mean width would be 4.1%. The solution itself came to 0.77 W/(m K), as a mean over directions. That and the figures below may be far off, and count as no values. In our tests, crystals that were too anharmonic mostly came out at 0.4 to 0.9 times their measured conductivities, but CuI at 4 times. The force constants were fitted to the forces in 78 randomly displaced supercells, without the long-range forces of Born charges, which need a gap.", "By direction, the solution came to 0.93 W/(m K) in the plane of a and b, and 0.45 along c.", "The forces are those of the antiferromagnetic state that was calculated, at 0 K. Its spins then have less symmetry than the crystal, so the fit averages the force constants over their domains, and misses the harmonic forces by 1.9%. Heat that the spins carry is left out, and so is their scattering of phonons. That scattering would lower the lattice's part, above all where the spins are disordered. In r²SCAN the crystal has no gap, or one of under 0.1 eV. Heat that electrons carry, which is most of a good metal's, is left out, and so is their scattering of phonons. In our test, InAs, InSb and black phosphorus, whose calculated gaps are under 0.1 eV, came within 13% of their measured conductivities. Cu, TiC and θ-TaN came within 15% of the lattice's part in published calculations that have that scattering, but W was 4 times as high. Al was about 2 to 3.5 times as high as published even without it. TiN, HfN, TaC and NbC, which were checked for their high values, were 4 to 9 times as high as published lattice parts.", "The heat capacity is 1.62 MJ/(m³ K). In displacements as large as classical thermal motion's, the cubic forces are 31% of the harmonic ones. The strongest bonds set that figure, which says little of a loosely held atom. Over all the modes, most of which carry little heat, the phonons' widths are on average 9.4% of their frequencies, and would be 4.1% without four-phonon scattering. Four-phonon collisions make 37% of the scattering of those that carry the heat.", "Half of the heat is carried by phonons below 63 cm⁻¹, and nine tenths below 118, in a spectrum that reaches 248 and whose widest gap runs from 123 to 178. Half is carried by free paths of over 4.3 nm, in modes that hold 4.1% of the heat capacity. Half is carried by phonons that are faster than 1.5 km/s, and half by those that live longer than 2.7 ps. These medians follow whichever modes still carry the heat, so more scattering can raise them. Those figures are of the mean over directions. In the worst one, half of the heat is carried by modes that hold 0.42% of the heat capacity, and the carriers' velocities have a median component that way of 1.0 km/s, and their lifetimes a median of 5.1 ps. In the best, those are 2.6%, 1.3 km/s and 2.5 ps.", "By frequency, in steps of 25 cm⁻¹ from zero, the shares of the heat are 23, 13, 21, 26, 7, 0, 0, 3 and 5%, with 2% above 225. By branch, counted from the lowest at each wavevector, the first 6 carry 12, 11, 15, 14, 18 and 21%, and the other 6 together 10%.", "These are the 8 modes with the largest shares of the heat on this mesh of 3,969 wavevectors, each with its number of equivalent wavevectors, its frequency, speed and lifetime, and their joint share: branch 3 at q = (1/21, 0, 0), ×6, 16 cm⁻¹, 3.3 km/s, 14 ps, 2.3%; branch 2 at q = (1/21, 0, 0), ×6, 9 cm⁻¹, 2.1 km/s, 33 ps, 2.2%; branch 3 at q = (0, 0, 1/3), ×2, 16 cm⁻¹, 3.1 km/s, 28 ps, 1.7%; branch 2 at q = (1/21, 0, 1/3), ×6, 12 cm⁻¹, 1.8 km/s, 32 ps, 1.5%; branch 1 at q = (0, 1/21, 1/3), ×6, 12 cm⁻¹, 1.8 km/s, 27 ps, 1.3%; branch 3 at q = (0, 1/21, 1/3), ×6, 21 cm⁻¹, 2.9 km/s, 11 ps, 1.3%; branch 1 at q = (1/21, 0, 0), ×6, 8 cm⁻¹, 1.8 km/s, 16 ps, 0.9%; branch 3 at q = (1/21, 0, 1/3), ×6, 23 cm⁻¹, 3.0 km/s, 6.0 ps, 0.8%. The modes nearest Γ also stand for the longer waves that the mesh misses, so their shares, and those of the lowest frequencies, depend on the mesh. The four-phonon rates are sampled at random, so the lifetime and share of a mode that is scattered mostly that way can be far off.", "It would be 72% higher without four-phonon scattering, the same with one isotope of each element, and the same by relaxation times, which treat every collision as resisting the flow. Tunnelling between modes gives 11% of it, or 0.09 W/(m K), which is left out of the shares of the heat above. Our own correction for the longest sound waves, which phono3py's mesh samples poorly, gives 5% of the conductivity. In grains of 100 nm, whose walls scatter every phonon, it is 0.70 W/(m K), or 91% as much. That includes 0.09 W/(m K) of tunnelling, which was calculated again with the walls' scattering added to the modes' widths. Of the heat in those grains, tunnelling aside, half is carried below 69 cm⁻¹ and nine tenths below 186, and the lowest three branches carry 33%. With tunnelling, the conductivity within such a grain is 0.86 W/(m K) along a, 0.86 along b and 0.39 along c. Tunnelling isn't calculated again for the mean values without four-phonon scattering and with one isotope of each element, but is held at 0.09 W/(m K).", "By the fitted force constants, the lowest optical mode at Γ is 43 cm⁻¹, moving the atoms mostly perpendicular to c, with 54% of its kinetic energy on Tl and 37% on Yb; and the lowest mode of the waves that double the cell, at q = (0, 0, 3/2), is 31 cm⁻¹, moving the atoms mostly perpendicular to c, with 100% of its kinetic energy on Tl. Under 40 cm⁻¹ the fit can be off by tens of cm⁻¹, and can hide a weak instability. A mode can be low because its atoms are heavy, so these shares needn't show which atom is held most loosely.", "At 600 K its phonons are strongly damped. Heat then also shifts their frequencies, which is left out, and can change the value by a third or more.", "A separate calculation of its harmonic spectrum, by frozen waves, found no imaginary mode at its own wavevectors."]}, "run_times": {"this_property": ["Drawing of randomly displaced supercells: 1 s on 4 vCPUs (AMD EPYC).", "r²SCAN single point, 82 runs (spin-polarised): from 24 s (32 atoms, 18 k-points) to 6.2 min (40 atoms, 4×4×4 k-mesh) on 16 vCPUs, summing to 87 min.", "phono3py and FourPhonon, phonon Boltzmann transport with three-phonon scattering and randomly sampled four-phonon processes, after a fit of force constants to given forces (4 atoms, 3,969 three-phonon q-points): 5.0 min on 16 vCPUs (Intel Xeon).", "Together these used 24 vCPU-hours."]}}